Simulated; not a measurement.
{"formula": "RbKLi2S2", "space_group": "P4mm", "property": "band gap", "method": {"name": "HSE06, without phonons or spin–orbit coupling, but for the values that name the coupling", "program": "dft", "known_error": "In our tests on 150 semiconductors to which it gave 1 to 4 eV, HSE06 missed the measured gap by 0.3 eV on average, and was up to about 1 eV too narrow in ionic ones."}, "structure": {"cell": {"a": 4.358, "c": 7.16}, "sites": [["Rb", "1a", 0, 0, 0], ["K", "1b", 0.5, 0.5, 0.3233], ["Li", "2c", 0.5, 0, 0.6526], ["S", "1a", 0, 0, 0.4696], ["S", "1b", 0.5, 0.5, 0.8299]], "relaxed_in": "r²SCAN", "starting_structure": "a calculated one from the Open Quantum Materials Database"}, "values": {"band_gap_eV": 3.91, "gap_type": "indirect", "valence_top_at": "Z", "conduction_bottom_at": "Γ", "least_direct_gap_eV": 3.97, "least_direct_gap_at": "Γ", "band_gap_with_spin_orbit_eV": 3.88}, "ground_state": {"method": "r²SCAN", "program": "dft", "energy_above_hull_meV_per_atom": 5, "band_gap_eV": 3.49, "magnetic_order": "none"}, "notes_on_the_results": {"notes": ["The gap with spin–orbit coupling is HSE06's, less the 0.03 eV that the coupling takes from the gap in r²SCAN on this structure."]}, "run_times": {"this_property": ["HSE06 single point with band energies (6 atoms, 75 k-points, bands at 2 k-points): 8 s on 16 vCPUs (AMD EPYC).", "r²SCAN+SOC single point with band energies (6 atoms, 64 k-points, with a search for the band edges over many further k-points): 6 s on 16 vCPUs (AMD EPYC).", "Together these used 3.7 vCPU-minutes.", "Of these, the runs added for a study of the band edges with spin–orbit coupling (methods run: r²SCAN+SOC) used 96 vCPU-seconds.", "A calculation may also rest on runs that weren't added for it."]}}